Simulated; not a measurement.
{"formula": "SrSiF", "space_group": "R-3m", "property": "refractive index and optical absorption", "method": {"name": "r²SCAN by independent particles, moved to HSE06's gap, without excitons, local fields, phonons or spin–orbit coupling", "program": "dft", "known_error": "In our tests on 54 crystals with direct gaps over 1.2 eV, it missed the refractive index measured below the gap by 3% on average, while Abbe numbers were about a quarter too high, and absorption near the edge was often only half the measured."}, "notes": ["The onsets share the error of HSE06's gap. In our tests on 150 semiconductors to which it gave 1 to 4 eV, HSE06 missed the measured gap by 0.3 eV on average, and was up to about 1 eV too narrow in ionic ones.", "Coordinates of k are in the reciprocal axes of the conventional cell.", "The remaining notes are on the crystal's structure and ground state.", "The gap in r²SCAN is typically 20 to 30% too narrow, by our tests."], "caution": "Some of these results are doubtful; see the notes after them.", "values": {"refractive_index_at_long_wavelengths": 2.74, "electronic_permittivity": 7.52, "refractive_index_at_589_nm": 3.71, "refractive_index_at_589_nm_by_polarisation": {"across c": 3.81, "along c": 3.5}, "birefringence_at_long_wavelengths": 0.301, "birefringence_at_589_nm": 0.316, "abbe_number": null, "onset_of_direct_absorption_at_1_per_μm_eV": 2.06, "onset_above_band_gap_eV": 0.54, "onset_of_direct_absorption_at_10_per_μm_eV": 2.2, "direct_absorption_at_589_nm_per_μm": 4.5, "efficiency_of_an_ideal_solar_cell_0.5_μm_thick_by_direct_absorption_percent": 15.1}, "structure": {"cell": {"a": 3.979, "c": 27.157}, "sites": [["Sr", "6c", 0, 0, 0.2303], ["Si", "6c", 0, 0, 0.3509], ["F", "6c", 0, 0, 0.136]], "relaxed_in": "r²SCAN", "starting_structure": "a calculated one from the Alexandria database"}, "ground_state": {"method": "r²SCAN", "program": "dft", "energy_above_hull_meV_per_atom": 56, "magnetic_order": "none"}, "notes_on_the_results": {"notes": ["Every transition is moved up by 0.41 eV, which makes the least direct gap 2.00 eV, as in HSE06. The band gap in HSE06 is 1.51 eV, and without phonons nothing is absorbed between the two.", "The transition across r²SCAN's least direct gap, at the zone-boundary point k = (0, 0, 1.5), is weak: its Kane energy 2|p|²/m is 0.89 eV, as a mean over polarisations (0.00 across c and 2.7 along c). The first transition at that point whose mean Kane energy is 1 eV or more lies 0.36 eV higher.", "The polarisations' onsets lie close together: their spread, from where one reaches 1 per μm to where all do, is 0.05 eV.", "Up to 9 eV, the mean ε₂, smoothed by 0.1 eV, has a peak of 16 at 3.5 eV.", "Light of 589 nm lies above the direct gap, so the index there is the real part of a complex one, which we haven't tested and which can change fast with the wavelength. The mean index rises by 0.1552 from 656 to 486 nm, for an Abbe number of 17.5, which doesn't count, since the crystal absorbs at or near those wavelengths.", "Sunlight (AM1.5G) offers 28.5 mA/cm² above the band gap of 1.51 eV, of which a film 500 nm thick on a mirror, with no reflection at its front, absorbs 13.7 by direct transitions. With only the radiative loss of a perfect absorber with that gap, a film's efficiency would be 15.1%. With so indirect a gap a real film also absorbs with a phonon's help, as silicon does, and could be far more efficient."]}, "run_times": {"this_property": ["HSE06 single point with band energies (6 atoms, 121 k-points, bands at 7 k-points): 13 s on 16 vCPUs (AMD EPYC).", "r²SCAN single point with independent-particle optics (6 atoms, 144 k-points, 56 bands, k·p interpolation between the k-points): 11 s on 4 vCPUs (AMD EPYC).", "r²SCAN single point with independent-particle optics (6 atoms, 144 k-points, 1 k-point for the optics, 21 empty bands): 3 s on 4 vCPUs (AMD EPYC).", "Together these used 4.4 vCPU-minutes."]}}